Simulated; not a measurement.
{"formula": "Si7C", "space_group": "P-43m", "property": "quasiparticle band gap", "method": {"name": "G₀W₀ from HSE06, without phonons or spin–orbit coupling", "program": "dft", "known_error": "We have no test from so narrow a gap in HSE06, and in our tests on six crystals whose gaps in r²SCAN are too narrow to start from, G₀W₀ from HSE06 without spin–orbit coupling was 0.1 to 0.5 eV wider than the measured gap."}, "notes": ["Those differ slightly, which adds to the error of any difference between the runs, and can by itself fail a check.", "The DFT code gives the quasiparticle levels, and our own scripts extrapolate them in plane waves and k-points and interpolate them onto a denser mesh of k-points."], "caution": "Some of these results are doubtful; see the notes after them.", "values": {"band_gap_eV": 0.47, "gap_type": "indirect", "valence_top_at": "Γ", "conduction_bottom_at": "R", "least_direct_gap_eV": 0.85, "least_direct_gap_at": "Γ", "numerical_error_eV": 0.06, "quasiparticle_weight_at_valence_top": 0.78, "quasiparticle_weight_at_conduction_bottom": 0.79, "gap_between_the_same_states_in_HSE06_eV": 0.21, "gap_between_the_same_states_with_bare_exchange_eV": 4.8}, "structure": {"cell": {"a": 5.172}, "sites": [["Si", "3c", 0, 0.5, 0.5], ["Si", "4e", 0.2249, 0.2249, 0.2249], ["C", "1a", 0, 0, 0]], "relaxed_in": "r²SCAN", "starting_structure": "an ordered model of a disordered alloy, made by putting other elements into a structure from the Materials Project or the Crystallography Open Database and relaxing it with the learned potential PET-OMat"}, "ground_state": {"method": "r²SCAN", "program": "dft", "energy_above_hull_meV_per_atom": 261, "band_gap_eV": 0.0, "magnetic_order": "none"}, "notes_on_the_results": {"notes": ["On 128 k-points, with the screening and the empty bands cut off at 100 eV, G₀W₀'s gap is an unconverged 0.38 eV. Extrapolating the mesh, from 32 and 128 points, changes that by +0.02 eV. Extrapolating the basis, by runs with harder PAW files and cutoffs of up to 400 eV on a coarser mesh, and by a remainder that is fitted to higher cutoffs in small cells, changes it by +0.07 eV. The numerical error is about ±0.06 eV, mostly from the basis.", "A gap as narrow as HSE06's screens too strongly, and one step of GW from it is unreliable."]}, "run_times": {"this_property": ["G₀W₀@HSE06 quasiparticle energies with their ground state, 3 runs (8 atoms, 330 bands, 100 eV screening cutoff): from 8 s (4 k-points) to 2.9 min (128 k-points) on 4 vCPUs, summing to 3.8 min.", "HSE06 ground state for G₀W₀, with its SCF unconverged, 3 runs (8 atoms, 4 k-points): 5 to 7 s each on 16 vCPUs (AMD EPYC), summing to 19 s.", "G₀W₀@HSE06 quasiparticle energies with their ground state, 3 runs (8 atoms, 4 k-points): from 48 s (682 bands, 165 eV screening cutoff) to 11 min (2,529 bands, 400 eV screening cutoff) on 16 vCPUs (AMD EPYC), summing to 14 min.", "r²SCAN single point with band energies (8 atoms, 500 k-points, bands at 9 k-points): 7 s on 4 vCPUs (Intel Xeon).", "Together these used 4.0 vCPU-hours."]}}